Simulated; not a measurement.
{"formula": "Ca2MgF6", "space_group": "P4_2/mnm", "property": "lattice thermal conductivity", "of": {"temperature_K": 600}, "method": {"name": "the phonons' Boltzmann equation with three-phonon, four-phonon and isotope scattering, and wave-like tunnelling between branches, on forces from r²SCAN", "program": "The DFT code, phono3py 4.13 and FourPhonon 1.3, with our own scripts for the force constants", "known_error": "In our test of r²SCAN near 300 K on 7 crystals with such strongly damped phonons, it was typically a factor of 1.4 from the measured value, and mostly too low."}, "notes": ["Ca and Mg are ordered here on sites with like surroundings, over which a real sample may mix them at random. The conductivity is the ordered model's. Scattering by disorder is left out, so the disordered alloy's may be several times lower, above all where it mixes unlike masses.", "The conductivity is a mean over directions, for the perfect lattice as it is at 0 K, whether or not that survives to this temperature.", "The force constants were fitted to the forces in 66 randomly displaced supercells, with Born charges found by perturbation theory with r²SCAN.", "The strongest bonds set the cubic forces' share, which says little of a loosely held atom.", "The carriers' medians are weighted by the heat that each mode carries, and that of the free path needn't be the product of the other two. These medians follow whichever modes still carry the heat, so more scattering can raise them.", "Branches are counted from the lowest at each wavevector.", "The phonons' mesh has 405 wavevectors, and a listed mode's share of the heat is that of all its equivalent wavevectors together. The modes nearest Γ also stand for the longer waves that the mesh misses, so their shares, and those of the lowest frequencies, depend on the mesh. The four-phonon rates are sampled at random, so the lifetime and share of a mode that is scattered mostly that way can be far off.", "Tunnelling between branches is in the conductivity, and is left out of the shares of the heat and of the medians.", "An element's sites are numbered in the order in which the structure lists them.", "Wavevectors q are in the reciprocal axes of the conventional cell.", "The remaining notes are on the crystal's structure and ground state.", "The gap of a halide in r²SCAN is typically 25 to 35% too narrow, by our tests."], "caution": "Some of these results are doubtful; see the notes after them.", "values": {"conductivity_W_per_m_K": 2.8, "conductivity_by_axis_W_per_m_K": {"a": 2.7, "b": 2.7, "c": 3.0}, "isotopically_pure_conductivity_W_per_m_K": 2.8, "conductivity_in_100_nm_grains_W_per_m_K": 2.6, "conductivity_by_axis_within_one_100_nm_grain_W_per_m_K": {"a": 2.5, "b": 2.5, "c": 2.9}, "frequency_below_which_heat_is_carried_in_100_nm_grains_cm-1": {"50%": 88, "90%": 275}, "percent_of_heat_by_the_lowest_three_branches_in_100_nm_grains": 46, "lattice_thermal_diffusivity_mm2_per_s": 0.99, "isochoric_heat_capacity_MJ_per_m3_K": 2.84, "heat_carriers": {"median_free_path_nm": 3.0, "median_speed_km_per_s": 3.0, "median_lifetime_ps": 0.85, "percent_of_heat_capacity_that_carries_half_the_heat": 3.2}, "frequency_below_which_heat_is_carried_cm-1": {"50%": 81, "90%": 265}, "percent_of_heat_by_frequency_cm-1": {"0 to 50": 30, "50 to 100": 28, "100 to 150": 11, "150 to 200": 9, "200 to 250": 11, "250 to 300": 3, "300 to 350": 3, "over 350": 5}, "percent_of_heat_by_branch": {"1": 23, "2": 17, "3": 9, "4": 4, "5": 3, "6": 2, "7 to 54": 40}, "modes_that_carry_the_most_heat": [{"branch": 1, "at": "q = (1/9, 0, 1/5)", "equivalent_wavevectors": 8, "frequency_cm-1": 33, "speed_km_per_s": 3.3, "lifetime_ps": 9.7, "percent_of_heat": 2.8}, {"branch": 1, "at": "q = (1/9, 0, 0)", "equivalent_wavevectors": 4, "frequency_cm-1": 22, "speed_km_per_s": 3.0, "lifetime_ps": 19, "percent_of_heat": 2.8}, {"branch": 2, "at": "q = (1/9, 0, 1/5)", "equivalent_wavevectors": 8, "frequency_cm-1": 42, "speed_km_per_s": 4.3, "lifetime_ps": 4.8, "percent_of_heat": 2.4}, {"branch": 1, "at": "q = (2/9, 1/9, 1/5)", "equivalent_wavevectors": 16, "frequency_cm-1": 49, "speed_km_per_s": 3.9, "lifetime_ps": 3.8, "percent_of_heat": 2.3}, {"branch": 3, "at": "q = (1/9, 0, 0)", "equivalent_wavevectors": 4, "frequency_cm-1": 43, "speed_km_per_s": 5.6, "lifetime_ps": 4.3, "percent_of_heat": 2.3}, {"branch": 1, "at": "q = (2/9, 1/9, 0)", "equivalent_wavevectors": 8, "frequency_cm-1": 49, "speed_km_per_s": 5.5, "lifetime_ps": 3.4, "percent_of_heat": 2.2}, {"branch": 2, "at": "q = (1/9, 0, 0)", "equivalent_wavevectors": 4, "frequency_cm-1": 37, "speed_km_per_s": 4.8, "lifetime_ps": 5.7, "percent_of_heat": 2.2}, {"branch": 2, "at": "q = (1/9, 1/9, 1/5)", "equivalent_wavevectors": 8, "frequency_cm-1": 48, "speed_km_per_s": 4.1, "lifetime_ps": 4.7, "percent_of_heat": 1.9}], "heat_capacity_weighted_anharmonic_linewidth_percent_of_frequency": 6.9, "cubic_forces_at_classical_thermal_displacements_percent_of_harmonic": 29, "four_phonon_percent_of_heat_carrying_phonons_scattering": 21, "tunnelling_percent_of_conductivity": 32}, "structure": {"cell": {"a": 4.995, "c": 10.111}, "sites": [["Ca", "4e", 0, 0, 0.334], ["Mg", "2a", 0, 0, 0], ["F", "4f", 0.2846, 0.2846, 0], ["F", "8j", 0.315, 0.315, 0.349]], "relaxed_in": "r²SCAN", "starting_structure": "a calculated one from the Alexandria database"}, "ground_state": {"method": "r²SCAN", "program": "dft", "energy_above_hull_meV_per_atom": 70, "magnetic_order": "none"}, "notes_on_the_results": {"notes": ["The conductivity would be 21% higher without four-phonon scattering, and 2% lower in the relaxation-time approximation.", "Our own correction for the longest sound waves, which phono3py's mesh samples poorly, gives 6% of the conductivity.", "The grains' walls are taken to scatter every phonon. The conductivity in grains includes 0.91 W/(m K) of tunnelling, which was calculated again with the walls' scattering added to the modes' widths. The values by axis within one grain include tunnelling.", "Tunnelling isn't calculated again for the mean values without four-phonon scattering and with one isotope of each element, but is held at 0.91 W/(m K).", "By the fitted force constants, the lowest optical mode at Γ is 50 cm⁻¹, moving the atoms mostly perpendicular to c, with 100% of its kinetic energy on F (66% on F2 and 34% on F1); and the lowest mode of the waves that double the cell, at M, is 20 cm⁻¹, with 53% of its kinetic energy on F (37% on F2 and 16% on F1) and 47% on Ca. Under 40 cm⁻¹ the fit can be off by tens of cm⁻¹, and can hide a weak instability. A mode can be low because its atoms are heavy, so these shares needn't show which atom is held most loosely.", "At 600 K its phonons are strongly damped. Heat then also shifts their frequencies, which is left out, and can change the value by a third or more.", "A separate calculation of its harmonic spectrum, by frozen waves, found no imaginary mode at its own wavevectors."]}, "run_times": {"this_property": ["Drawing of randomly displaced supercells: 1 s on 4 vCPUs (Intel Xeon).", "r²SCAN single point, 66 runs: from 6 s (72 atoms, 4 k-points) to 32 s (90 atoms, 2×2×2 k-mesh) on 16 vCPUs, summing to 14 min.", "r²SCAN single point, 4 runs: from 17 s (90 atoms, 2 k-points) to 19 s (54 atoms, 6 k-points) on 4 vCPUs (AMD EPYC), summing to 71 s.", "r²SCAN DFPT permittivity and Born charges with their ground state (18 atoms, 75 k-points, further k-points of its own for the field's response): 14 s on 16 vCPUs (AMD EPYC).", "phono3py and FourPhonon, phonon Boltzmann transport with three-phonon scattering and randomly sampled four-phonon processes, after a fit of force constants to given forces (18 atoms, 405 three-phonon q-points): 2.4 min on 16 vCPUs (Intel Xeon).", "Together these used 4.4 vCPU-hours."]}}